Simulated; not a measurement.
{"formula": "K2ScCrSe4", "space_group": "P2/m", "property": "refractive index and optical absorption", "method": {"name": "r²SCAN+rVV10 by independent particles, moved to HSE06's gap, without excitons, local fields, phonons or spin–orbit coupling", "program": "dft", "known_error": "We have no test on magnets, and in our tests on 54 other crystals with direct gaps over 1.2 eV, it missed the refractive index measured below the gap by 3% on average."}, "notes": ["In a magnet one shift for all transitions is crude, and those within an ion's own shell, which colour many such crystals, are missing.", "HSE06 can open a false gap in a magnetic chalcogenide, pnictide or intermetallic compound of V, Cr, Fe, Co or Ni that is really a metal, or make a real gap far too wide: in one of our tests three times the measured one.", "The onsets share the error of HSE06's gap. In our tests on 44 magnetic insulators of 3d metals, HSE06 missed the measured gap, mostly an edge of absorption, by 0.7 eV on average, and was usually too wide.", "The remaining notes are on the crystal's structure and ground state.", "Without a U, the gap in r²SCAN+rVV10 of a compound with moments on an open d shell can be several times too narrow.", "r²SCAN+rVV10 can choose the wrong magnetic order, or give one to a crystal that really has none."], "caution": "Some of these results are doubtful; see the notes after them.", "values": {"refractive_index_at_long_wavelengths": 2.56, "electronic_permittivity": 6.54, "refractive_index_at_589_nm": 3.01, "refractive_index_at_589_nm_by_polarisation": {"nearly perpendicular to the ab plane": 2.63, "along b": 3.17, "at 3° from a": 3.2}, "birefringence_at_long_wavelengths": 0.258, "birefringence_at_589_nm": 0.567, "abbe_number": null, "onset_of_direct_absorption_at_1_per_μm_eV": 2.1, "onset_above_band_gap_eV": 0.33, "onset_of_direct_absorption_at_10_per_μm_eV": 2.34, "direct_absorption_at_589_nm_per_μm": 1.0, "efficiency_of_an_ideal_solar_cell_0.5_μm_thick_by_direct_absorption_percent": 18.3}, "structure": {"cell": {"a": 6.728, "b": 3.896, "c": 7.798, "beta": 106.9}, "sites": [["K", "1a", 0, 0, 0], ["K", "1e", 0.5, 0.5, 0], ["Sc", "1f", 0, 0.5, 0.5], ["Cr", "1g", 0.5, 0, 0.5], ["Se", "2m", 0.2424, 0, 0.6943], ["Se", "2n", 0.2828, 0.5, 0.3132]], "relaxed_in": "r²SCAN+rVV10", "starting_structure": "a calculated one from the Alexandria database"}, "ground_state": {"method": "r²SCAN+rVV10", "program": "dft", "energy_above_hull_meV_per_atom": 24, "magnetic_order": "antiferromagnetic"}, "notes_on_the_results": {"notes": ["Every transition is moved up by 0.50 eV, which makes the least direct gap 1.90 eV, as in HSE06. The band gap in HSE06 is 1.77 eV, and without phonons nothing is absorbed between the two.", "The transition across r²SCAN+rVV10's least direct gap is weak: its Kane energy 2|p|²/m is 0.28 eV, as a mean over polarisations. That is summed over the 2 transitions within about 0.03 eV of the lowest. The first transition at that point whose mean Kane energy is 1 eV or more lies 0.46 eV higher.", "Some polarisation reaches 1 per μm at 1.96 eV, and at 2.23 eV all of them do, a spread of 0.27 eV. The first polarisation lies at 29° from a and the last along b, 90° apart.", "Up to 9 eV, the mean ε₂, smoothed by 0.1 eV, has peaks of 7.3 at 4.2 eV, 8.4 at 5.2 eV and 4.7 at 8.2 eV.", "Light of 589 nm lies above the direct gap, so the index there is the real part of a complex one, which we haven't tested and which can change fast with the wavelength. The mean index rises by 0.2668 from 656 to 486 nm, for an Abbe number of 7.6, which doesn't count, since the crystal absorbs at or near those wavelengths.", "Sunlight (AM1.5G) offers 20.5 mA/cm² above the band gap of 1.77 eV, of which a film 500 nm thick on a mirror, with no reflection at its front, absorbs 13.6 by direct transitions. With only the radiative loss of a perfect absorber with that gap, a film's efficiency would be 18.3%."]}, "run_times": {"this_property": ["HSE06 single point with band energies (16 atoms, 30 k-points, bands at 8 k-points, spin-polarised): 2.1 min on 16 vCPUs (Intel Xeon).", "r²SCAN+rVV10 single point with independent-particle optics (16 atoms, 100 k-points, 50-point k-mesh for the optics, 199 bands, k·p interpolation between the k-points, spin-polarised): 88 s on 16 vCPUs (Intel Xeon).", "r²SCAN+rVV10 single point with independent-particle optics (16 atoms, 100 k-points, 1 k-point for the optics, 44 empty bands, spin-polarised): 46 s on 16 vCPUs (Intel Xeon).", "Together these used 70 vCPU-minutes."]}}